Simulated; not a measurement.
{"formula": "Y3Zn3Ge2", "space_group": "Cmcm", "property": "electric field gradients and quadrupole couplings", "method": {"name": "r²SCAN", "program": "dft", "known_error": "In our tests on 74 crystals, 83 quadrupole couplings of various elements lay typically 10% from the measured ones, and within 25% four times in five, though small ones can be far off."}, "notes": ["The gradients are for atoms at rest. Vzz is the tensor's principal value of largest size. A coupling is the size of eQVzz/h, for the isotope's tabulated quadrupole moment Q (Stone, IAEA, INDC(NDS)-0833, 2021). A site's number counts its element's sites in the structure's order."], "caution": "Some of these results are doubtful; see the notes after them.", "values": {"sites": {"Y1": {"Vzz_1e21_V_per_m2": -3.69, "asymmetry": 0.06}, "Y2": {"Vzz_1e21_V_per_m2": 4.16, "asymmetry": 0.66}, "Zn1": {"Vzz_1e21_V_per_m2": 2.21, "asymmetry": 0.89, "Vzz_axis": "along a", "isotope": "67Zn", "quadrupole_coupling_size_MHz": 6.53, "highest_NQR_line_MHz": 1.76}, "Zn2": {"Vzz_1e21_V_per_m2": -3.23, "asymmetry": 0.65, "Vzz_axis": "towards a neighbouring Zn", "isotope": "67Zn", "quadrupole_coupling_size_MHz": 9.52, "highest_NQR_line_MHz": 2.67}, "Ge": {"Vzz_1e21_V_per_m2": 4.89, "asymmetry": 0.21, "isotope": "73Ge", "quadrupole_coupling_size_MHz": 23.2, "highest_NQR_line_MHz": 3.85}}}, "structure": {"cell": {"a": 4.073, "b": 10.934, "c": 15.342}, "sites": [["Y", "4c", 0, 0.079, 0.25], ["Y", "8f", 0, 0.3599, 0.0924], ["Zn", "4c", 0, 0.8073, 0.25], ["Zn", "8f", 0, 0.0708, 0.0566], ["Ge", "8f", 0, 0.3413, 0.6174]], "relaxed_in": "r²SCAN", "starting_structure": "a guess, made by putting other elements into a known structure and scaling its cell"}, "ground_state": {"method": "r²SCAN", "program": "dft", "energy_above_hull_meV_per_atom": 64, "magnetic_order": "none"}, "notes_on_the_results": {"notes": ["At Y1, Y2 and Ge, a coarser mesh of k-points may change the gradient by up to a quarter, or by 0.04 × 10²¹ V/m² where it is small.", "Where the asymmetry is near 1, Vzz's sign and axis say little."]}, "run_times": {"this_property": ["r²SCAN single point with electric field gradients, 2 runs (16 atoms): 9 s (288 k-points) and 32 s (576 k-points) on 16 vCPUs."]}}